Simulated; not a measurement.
{"formula": "AgMnScBr6", "space_group": "P-31c", "property": "Bader charges", "method": {"name": "r²SCAN+U+rVV10 (U = 1.7 eV on Mn), with Bader's analysis of the density", "program": "our DFT code", "known_error": "In our tests on over 100 crystals, our DFT code's and VASP's mean charges of an element differed by 0.01 e in the median, and by about 0.3 e at most, in perchlorates, where our DFT code's match a calculation with all the electrons."}, "notes": ["A Bader charge is not an oxidation state: in a salt it's usually smaller, and in an alloy it also counts how the atoms share the space.", "Our own script averages the atoms' charges, and gives any maximum of the density on a bond between two like atoms of a non-metal or metalloid to those atoms.", "The remaining notes are on the crystal's structure and ground state.", "In our tests on five chlorides and bromides, the gap in r²SCAN with a U was up to 1.5 eV too narrow.", "r²SCAN+U+rVV10 can choose the wrong magnetic order, or give one to a crystal that really has none."], "structure": {"cell": {"a": 6.733, "c": 12.505}, "sites": [["Ag", "2b", 0, 0, 0], ["Mn", "2c", "1/3", "2/3", 0.25], ["Sc", "2d", "2/3", "1/3", 0.25], ["Br", "12i", 0.0038, 0.3527, 0.6283]], "relaxed_in": "r²SCAN+U+rVV10 (U = 1.7 eV on Mn)", "starting_structure": "a calculated one from the Alexandria database"}, "values": {"mean_charges_e": {"Ag": 0.58, "Mn": 1.36, "Sc": 1.92, "Br": -0.64}, "mean_basin_volumes_Å3": {"Ag": 20.2, "Mn": 12.1, "Sc": 10.3, "Br": 33.8}}, "ground_state": {"method": "r²SCAN+U+rVV10", "program": "our DFT code", "energy_above_hull_meV_per_atom": 21, "magnetic_order": "antiferromagnetic"}, "run_times": {"this_property": ["Our DFT code, r²SCAN+U+rVV10 single point with Bader charges (36 atoms, 54 k-points, spin-polarised): 2.4 min on 16 vCPUs (Intel Xeon)."]}}